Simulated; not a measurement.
{"material": "amorphous SiO₂/largely crystalline HfO₂ with an oxide layer of 75% Be and 25% Ce", "family": "dipole layers between amorphous silica and largely crystalline hafnia", "design": {"dopant": "Be", "codopant": "Ce", "share": 25}, "added_cations_1e14_per_cm2": {"Be": 5.44, "Ce": 1.81}, "method": "Learned potentials made this structure. NEP89 quenched the two films, and PET-MAD relaxed them, and then, with every mass set to 25 u, melted the middle of the stack at 5000 K, held it at 3200 K for 4.5 ps, cooled it to 1400 K in 9 ps and then to 100 K, and relaxed it. r²SCAN at 500 eV (PAW, Γ point, dipole correction) then relaxed it for up to 12 steps, towards 0.12 eV/Å. Atoms tagged 0 stayed where the potentials put them, and those tagged 2 moved as one body. The undoped stacks' and crystalline oxides' values were calculated beforehand in the DFT code, with the same PAW files. A threshold shift is the vacuum step of a blank, which is the same stack with a layer of HfO₂, less this stack's.", "check_against_measurements": "This method missed its check: for six elements, differences between mean shifts were 0.32 V off, where 0.25 was allowed and predicting no change gives 0.44. That supports a large change's direction, and not its size. The other quantities are unchecked. No measured shift was compared for Be. No measured shift was compared for Ce.", "limits": "There is no silicon channel, gate metal or fixed charge, and the layer was put at the interface by hand. The potentials have no explicit long-range electrostatics. PET-MAD's energies favour large dipoles more than r²SCAN's do, so it probably exaggerates differences between layers. The slab's free faces can set its gap. The melt's height is fixed by an assumed volume for each oxide, which the added thickness mostly repeats.", "note": "This is one small glass. Its step scatters from glass to glass by 0.6 to 1.2 V, depending on the layer, so only the mean of many is a prediction. A state's shares are as the DFT code divides it among the atoms, and another division would give other shares.", "zero_of_the_shifts": "The blank only adds HfO₂ to HfO₂, which should shift nothing, yet its vacuum step lies 0.26 ± 0.05 V from that of the stack with no layer, for an unknown cause. So the zero of these shifts is unsure by about that much, and those from the blank were mostly more negative than the measured ones. This layer's mean shift is negative from the blank and positive from the stack with no layer, so the calculation doesn't show which way it moves a threshold.", "threshold_shift_of_all_cells_V": {"mean": -0.1, "standard_error": 0.067, "cells": 124, "mean_from_the_stack_with_no_layer": 0.153}, "r2SCAN": {"vacuum_step_hafnia_less_silica_eV": -0.88, "slab_gap_eV": 0.405, "highest_filled_state_shares": {"O": 0.95, "Si": 0.0, "Hf": 0.05, "Be": 0.0, "Ce": 0.0}, "lowest_empty_state_shares": {"O": 0.03, "Si": 0.0, "Hf": 0.0, "Be": 0.0, "Ce": 0.97}, "threshold_shift_V": -0.472, "largest_force_left_eV_per_angstrom": 0.075, "dopants": {"Be": {"effective_coordination_number": 3.06, "oxygen_bond_angstrom": 1.572, "share_of_its_oxygens_on_Si": 0.76, "share_of_its_oxygens_on_Hf": 0.18}, "Ce": {"effective_coordination_number": 4.21, "oxygen_bond_angstrom": 2.209, "share_of_its_oxygens_on_Si": 0.82, "share_of_its_oxygens_on_Hf": 0.27}}, "Si_O_Si_bridges": 37, "oxygens_on_one_Si": 22, "O_O_bonds": 0}, "structure_from_the_learned_potentials": {"cell_angstrom": [10.5, 10.5, 28.0], "elements": "O O O O Si O O Si O Si O Si O O O O O Si Si O O Si Si Si O Si O O O Si O O O Si Si O O O Si O Si O O Si O Si O O Si O O O O O Si O O O O O O Si O Si Si O O O Si O O Si O O Hf O O O O O Hf O Hf Hf O O O Hf Hf O Hf Hf O O Hf Hf O O O O O O O O O Hf O O Hf Hf O O O O O O O Hf O O O Hf Hf Hf O Hf Hf O O O Hf O O O Hf O O O Hf O Hf O Hf O O O Be O O Be Be O O O O Ce Be Be O Be Ce O", "tags": "111010101100111010101010011111110101000001110000000000011001110011110001112212122212112122222111111122121221212212112121112111222212211221112122111111111111111111", "positions_angstrom": [[3.454, 4.811, 9.247], [9.359, 2.384, 12.195], [9.98, 3.654, 16.518], [5.884, 2.443, 5.622], [1.503, 0.037, 14.178], [0.564, 1.267, 5.537], [6.866, 6.757, 12.694], [8.22, 1.629, 8.422], [7.533, 7.991, 9.917], [5.308, 6.826, 12.462], [4.979, 0.571, 7.388], [3.121, 4.092, 7.805], [6.712, 2.448, 13.098], [1.99, 6.835, 9.628], [2.388, 4.494, 14.358], [8.508, 2.124, 5.383], [3.141, 10.164, 14.124], [9.2, 8.319, 6.0], [2.692, 7.884, 8.583], [8.0, 7.351, 5.394], [5.558, 0.857, 9.976], [5.835, 0.018, 8.641], [8.039, 1.573, 12.811], [1.862, 1.843, 8.9], [3.276, 1.653, 5.754], [5.914, 7.825, 9.947], [8.506, 2.112, 9.874], [10.319, 4.088, 10.648], [10.363, 6.758, 11.248], [1.548, 4.301, 12.955], [8.909, 5.934, 9.248], [1.963, 5.488, 11.952], [7.012, 6.582, 7.671], [5.864, 8.084, 14.808], [3.934, 6.487, 6.292], [3.042, 9.144, 9.55], [9.583, 1.3, 7.619], [5.411, 6.386, 5.598], [4.66, 1.943, 6.572], [0.157, 7.94, 5.35], [6.974, 6.236, 6.069], [7.122, 7.198, 15.316], [3.218, 1.816, 9.819], [9.491, 5.46, 10.65], [1.915, 0.639, 7.808], [9.534, 1.0, 6.016], [1.792, 3.168, 7.937], [2.84, 7.321, 5.433], [8.152, 7.243, 8.631], [7.395, 0.229, 8.234], [2.162, 9.77, 5.547], [4.149, 7.168, 7.734], [7.429, 4.682, 5.751], [3.195, 5.057, 6.517], [1.643, 8.293, 5.93], [5.273, 3.514, 10.468], [5.609, 6.238, 9.748], [9.048, 9.944, 5.748], [7.467, 2.858, 7.664], [6.419, 9.507, 14.202], [4.51, 5.555, 11.851], [4.642, 2.034, 10.585], [4.41, 3.12, 7.661], [1.981, 0.748, 6.162], [4.68, 5.014, 10.296], [0.748, 1.706, 10.129], [5.508, 8.966, 8.893], [1.125, 1.289, 15.165], [7.337, 3.072, 6.056], [9.196, 7.953, 7.602], [1.437, 8.235, 7.527], [1.508, 6.819, 11.18], [3.195, 0.325, 17.177], [0.407, 8.552, 18.962], [2.252, 0.484, 22.222], [0.5, 6.883, 22.646], [6.164, 0.676, 16.459], [2.256, 9.731, 20.638], [7.665, 0.209, 12.058], [5.753, 9.738, 20.634], [9.251, 0.486, 22.22], [5.753, 7.212, 20.835], [9.414, 9.813, 18.552], [5.752, 0.488, 22.218], [7.487, 3.645, 18.869], [8.716, 9.068, 16.702], [5.752, 1.962, 20.828], [7.934, 0.257, 15.864], [7.504, 8.325, 21.118], [7.503, 4.443, 22.591], [5.752, 5.738, 22.223], [0.504, 3.071, 21.12], [4.004, 4.442, 22.594], [0.52, 3.144, 18.972], [3.717, 3.586, 15.645], [0.492, 1.895, 16.944], [4.989, 8.549, 16.128], [3.819, 5.764, 18.904], [0.738, 9.271, 14.752], [1.766, 2.877, 12.348], [0.503, 4.441, 22.591], [9.253, 7.206, 20.825], [0.706, 0.47, 18.337], [7.506, 6.885, 22.645], [7.744, 8.596, 18.989], [7.503, 3.075, 21.117], [2.253, 7.204, 20.832], [8.692, 6.0, 17.677], [4.001, 8.323, 21.122], [9.375, 4.351, 18.44], [7.503, 9.693, 22.593], [0.501, 9.69, 22.588], [9.037, 1.074, 17.319], [2.253, 1.954, 20.83], [4.464, 2.007, 14.687], [3.814, 8.454, 18.927], [4.0, 6.884, 22.65], [5.612, 4.51, 18.514], [9.254, 1.957, 20.83], [2.188, 3.131, 16.871], [4.055, 3.247, 18.99], [2.355, 4.426, 18.574], [4.002, 3.074, 21.12], [3.89, 7.135, 17.429], [5.856, 6.468, 17.755], [2.193, 9.558, 18.415], [2.252, 5.734, 22.223], [5.752, 4.49, 20.636], [4.002, 1.634, 22.646], [4.004, 9.692, 22.595], [0.89, 5.102, 15.901], [7.502, 1.635, 22.643], [9.25, 9.734, 20.635], [4.396, 1.515, 12.098], [4.414, 0.142, 15.722], [9.254, 4.484, 20.634], [0.502, 1.632, 22.649], [0.226, 6.813, 15.299], [7.541, 7.443, 17.359], [2.891, 5.509, 16.546], [9.252, 5.737, 22.217], [5.302, 4.054, 16.601], [0.503, 8.32, 21.117], [2.255, 4.483, 20.638], [0.725, 5.462, 17.906], [2.105, 8.097, 11.963], [7.574, 9.585, 13.019], [0.015, 4.55, 13.554], [8.566, 5.099, 11.956], [1.092, 1.684, 11.751], [5.283, 2.012, 13.291], [4.716, 7.336, 13.893], [2.147, 8.202, 16.843], [5.148, 8.14, 11.386], [8.612, 1.111, 14.296], [8.904, 6.758, 13.569], [9.798, 2.549, 10.495], [9.567, 3.914, 12.383], [1.295, 0.344, 12.549], [1.052, 8.125, 15.661], [3.214, 9.822, 11.612], [8.76, 8.647, 13.312]]}, "structure_after_r2SCAN": {"cell_angstrom": [10.5, 10.5, 28.0], "elements": "O O O O Si O O Si O Si O Si O O O O O Si Si O O Si Si Si O Si O O O Si O O O Si Si O O O Si O Si O O Si O Si O O Si O O O O O Si O O O O O O Si O Si Si O O O Si O O Si O O Hf O O O O O Hf O Hf Hf O O O Hf Hf O Hf Hf O O Hf Hf O O O O O O O O O Hf O O Hf Hf O O O O O O O Hf O O O Hf Hf Hf O Hf Hf O O O Hf O O O Hf O O O Hf O Hf O Hf O O O Be O O Be Be O O O O Ce Be Be O Be Ce O", "tags": "111010101100111010101010011111110101000001110000000000011001110011110001112212122212112122222111111122121221212212112121112111222212211221112122111111111111111111", "positions_angstrom": [[3.466, 4.801, 9.25], [9.48, 2.34, 12.153], [10.182, 3.58, 16.442], [5.884, 2.443, 5.622], [1.64, -0.013, 14.134], [0.564, 1.267, 5.537], [6.99, 6.825, 12.576], [8.22, 1.629, 8.422], [7.525, 8.013, 9.894], [5.423, 6.805, 12.407], [4.979, 0.571, 7.388], [3.121, 4.092, 7.805], [6.81, 2.424, 12.993], [2.017, 6.828, 9.6], [2.546, 4.418, 14.264], [8.508, 2.124, 5.383], [3.277, 10.102, 14.019], [9.2, 8.319, 6.0], [2.705, 7.885, 8.562], [8.0, 7.351, 5.394], [5.547, 0.819, 9.989], [5.835, 0.018, 8.641], [8.135, 1.533, 12.739], [1.862, 1.843, 8.9], [3.276, 1.653, 5.754], [5.912, 7.818, 9.901], [8.509, 2.121, 9.871], [10.362, 4.073, 10.573], [10.424, 6.721, 11.24], [1.674, 4.254, 12.888], [8.9, 5.944, 9.272], [2.064, 5.457, 11.885], [7.012, 6.582, 7.671], [6.035, 8.02, 14.732], [3.934, 6.487, 6.292], [3.064, 9.14, 9.538], [9.583, 1.3, 7.619], [5.411, 6.386, 5.598], [4.66, 1.943, 6.572], [0.157, 7.94, 5.35], [6.974, 6.236, 6.069], [7.298, 7.13, 15.216], [3.219, 1.793, 9.821], [9.53, 5.432, 10.637], [1.915, 0.639, 7.808], [9.534, 1.0, 6.016], [1.792, 3.168, 7.937], [2.84, 7.321, 5.433], [8.152, 7.243, 8.631], [7.395, 0.229, 8.234], [2.162, 9.77, 5.547], [4.149, 7.168, 7.734], [7.429, 4.682, 5.751], [3.195, 5.057, 6.517], [1.643, 8.293, 5.93], [5.304, 3.486, 10.417], [5.62, 6.228, 9.708], [9.048, 9.944, 5.748], [7.467, 2.858, 7.664], [6.541, 9.447, 14.11], [4.624, 5.513, 11.836], [4.648, 2.024, 10.568], [4.41, 3.12, 7.661], [1.981, 0.748, 6.162], [4.72, 4.992, 10.268], [0.746, 1.677, 10.108], [5.504, 8.963, 8.858], [1.291, 1.247, 15.094], [7.337, 3.072, 6.056], [9.196, 7.953, 7.602], [1.437, 8.235, 7.527], [1.566, 6.792, 11.154], [3.374, 0.256, 17.086], [0.605, 8.46, 18.855], [2.462, 0.386, 22.123], [0.71, 6.784, 22.547], [6.325, 0.574, 16.442], [2.466, 9.632, 20.539], [7.758, 0.17, 11.984], [5.963, 9.64, 20.535], [9.461, 0.387, 22.121], [5.962, 7.113, 20.736], [9.618, 9.728, 18.471], [5.962, 0.39, 22.12], [7.697, 3.563, 18.764], [8.875, 9.013, 16.608], [5.962, 1.863, 20.73], [8.107, 0.233, 15.846], [7.713, 8.226, 21.019], [7.713, 4.344, 22.492], [5.962, 5.639, 22.124], [0.714, 2.972, 21.021], [4.214, 4.343, 22.496], [0.725, 3.05, 18.866], [3.899, 3.542, 15.561], [0.704, 1.834, 16.914], [5.182, 8.476, 16.062], [4.027, 5.675, 18.811], [0.897, 9.219, 14.721], [1.866, 2.844, 12.24], [0.712, 4.342, 22.492], [9.463, 7.108, 20.726], [0.905, 0.371, 18.257], [7.715, 6.786, 22.546], [7.959, 8.483, 18.901], [7.713, 2.976, 21.018], [2.462, 7.105, 20.733], [8.898, 5.921, 17.538], [4.211, 8.224, 21.023], [9.569, 4.283, 18.35], [7.713, 9.594, 22.494], [0.711, 9.592, 22.49], [9.243, 1.023, 17.264], [2.462, 1.855, 20.731], [4.629, 1.917, 14.641], [4.013, 8.366, 18.826], [4.21, 6.785, 22.551], [5.819, 4.415, 18.415], [9.464, 1.858, 20.731], [2.404, 3.051, 16.785], [4.262, 3.155, 18.882], [2.569, 4.334, 18.494], [4.212, 2.976, 21.021], [4.095, 7.044, 17.346], [6.064, 6.372, 17.657], [2.389, 9.462, 18.328], [2.462, 5.636, 22.124], [5.962, 4.391, 20.537], [4.212, 1.535, 22.547], [4.214, 9.594, 22.496], [1.077, 5.042, 15.835], [7.711, 1.537, 22.544], [9.46, 9.636, 20.536], [4.436, 1.508, 12.086], [4.602, 0.057, 15.656], [9.463, 4.385, 20.535], [0.712, 1.533, 22.55], [0.402, 6.748, 15.213], [7.734, 7.365, 17.275], [3.095, 5.43, 16.44], [9.462, 5.638, 22.118], [5.5, 3.978, 16.496], [0.713, 8.222, 21.018], [2.465, 4.384, 20.54], [0.939, 5.381, 17.826], [2.165, 8.069, 11.941], [7.705, 9.551, 12.959], [0.151, 4.496, 13.493], [8.652, 5.052, 11.971], [1.107, 1.658, 11.721], [5.394, 1.966, 13.238], [4.86, 7.258, 13.862], [2.347, 8.116, 16.745], [5.15, 8.113, 11.346], [8.686, 1.074, 14.227], [9.039, 6.745, 13.527], [9.827, 2.536, 10.458], [9.672, 3.875, 12.364], [1.396, 0.305, 12.505], [1.234, 8.047, 15.596], [3.279, 9.801, 11.598], [8.919, 8.637, 13.242]]}, "run_times": ["melt and quench of 2 cells with the learned potential PET-MAD, 64 runs (162 atoms): 1,854 to 4,591 s each on 4 vCPUs (AMD EPYC, Intel Xeon).", "r²SCAN relaxation, 128 runs (162 atoms): 320 to 6,192 s each on 16 vCPUs (AMD EPYC, Intel Xeon).", "HSE06 single point, 4 runs (162 atoms): 455 to 1,738 s each on 16 vCPUs (AMD EPYC, Intel Xeon)."]}